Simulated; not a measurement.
{"formula": "SeCl4", "space_group": "C2/c", "property": "relaxed structure and ground state", "method": {"name": "r²SCAN0", "program": "dft", "in_general": "The crystal is relaxed with density functional theory in a plane-wave PAW code, using r²SCAN0, a hybrid of r²SCAN with a quarter of exact exchange, with spin. DFT starts from a learned potential's guess (PET-MAD or PET-OMat) where that lies near the starting structure, and from the starting structure too where the guess goes far. A few collinear magnetic orders are tried wherever a moment survives, and the relaxation keeps the starting symmetry unless such an order lowers it. All this is at 0 K, for perfectly ordered crystals, without zero-point energy, spin–orbit coupling, a Hubbard U or long-range dispersion forces. Here r²SCAN relaxes each crystal first and searches its magnetic orders. r²SCAN0 then relaxes it again on a coarser k-mesh, and its energy is corrected to the usual mesh by the change that r²SCAN shows between the two. In HSE06, where we tested it, that leaves an error of about 2 meV per atom in an insulator, and up to 20 in a metal. Where both functionals give a crystal no moments and a gap of over 0.15 eV, and r²SCAN shows that the coarser mesh displaces its structure, that is corrected in the same way.", "caveats": ["Here k is in the reciprocal axes of the conventional cell. r²SCAN0 is meant for wide gaps. In our tests, those that it put under 5 eV were 0.8 eV too wide on average."]}, "values": {"volume_Å3_per_atom": 29.06, "density_g_per_cm3": 2.52, "formation_energy_eV_per_atom": -0.372, "band_gap_eV": 4.89, "least_direct_gap_eV": 4.95, "magnetic_order": "none"}, "structure": {"cell": {"a": 16.928, "b": 9.971, "c": 15.439, "beta": 116.88}, "sites": [["Se", "8f", 0.0024, 0.2339, 0.3866], ["Se", "8f", 0.1371, 0.4755, 0.8157], ["Cl", "8f", 0.001, 0.4892, 0.8705], ["Cl", "8f", 0.0021, 0.0164, 0.3757], ["Cl", "8f", 0.1027, 0.246, 0.071], ["Cl", "8f", 0.1102, 0.2469, 0.5309], ["Cl", "8f", 0.126, 0.2573, 0.8081], ["Cl", "8f", 0.1259, 0.248, 0.3116], ["Cl", "8f", 0.2313, 0.4881, 0.7571], ["Cl", "8f", 0.2338, 0.4818, 0.9676]], "relaxed_in": "r²SCAN0", "starting_structure": "a measured one from the Crystallography Open Database", "before_relaxation": {"space_group": "C2/c", "cell": {"a": 16.548, "b": 9.81, "c": 15.029, "beta": 116.95}, "sites": [["Se", "8f", 0.0031, 0.2327, 0.3896], ["Se", "8f", 0.1404, 0.4714, 0.8175], ["Cl", "8f", 0.0012, 0.486, 0.8734], ["Cl", "8f", 0.0019, 0.0126, 0.3757], ["Cl", "8f", 0.1036, 0.2456, 0.0665], ["Cl", "8f", 0.114, 0.2448, 0.5376], ["Cl", "8f", 0.1299, 0.2492, 0.8092], ["Cl", "8f", 0.1309, 0.2475, 0.3143], ["Cl", "8f", 0.2363, 0.4841, 0.7573], ["Cl", "8f", 0.239, 0.4748, 0.9737]]}}, "measured": ["Measured at an unlisted temperature: a = 16.548 Å, b = 9.810 Å, c = 15.029 Å and β = 116.95° (Zeitschrift für Naturforschung B 36, 1516, 1981; COD 7221331). The relaxed volume is 6.9% larger. In the measured cell, the relaxed fractional coordinates put every atom within 0.12 Å of its measured place."], "notes_on_the_results": {"notes": ["Relaxed SeCl₄: space group C2/c, 40 atoms in the primitive cell, 29.06 Å³ per atom, 2.52 g/cm³", "Neighbours: Se1 and Se2 have 6 Cl (3 at 2.15 to 2.18 and 3 at 2.76 to 2.85 Å) [SeCl₃ trigonal pyramid]. Cl1 has 3 Se (2 at 2.77 and 1 at 2.79 Å). Cl2, Cl3, Cl4, Cl5, Cl7 and Cl8 have 1 Se at 2.15 to 2.18 Å. Cl6 has 3 Se (1 at 2.76, 1 at 2.81 and 1 at 2.85 Å).", "The strongest bonds, judged by their lengths, form separate Se₄Cl₁₆ groups, and the shortest contact between those is Cl–Cl at 3.69 Å.", "Formation energy: −0.372 eV per atom, from trigonal Se (space group P3_121) and Cl₂ molecules.", "Magnetism: no moments.", "r²SCAN had relaxed the crystal to 28.83 Å³ per atom.", "Band gap (r²SCAN0): 4.89 eV, indirect, from a point near k = (0.79, 0, −0.4) to a point near k = (0.04, 0.47, −0.01). The least direct gap is 4.95 eV, at a point near k = (0.04, 0.47, −0.01). On this structure r²SCAN's gap is 3.33 eV, and its least direct gap is 3.39 eV. Here k is in the reciprocal axes of the conventional cell. r²SCAN0 is meant for wide gaps. In our tests, those that it put under 5 eV were 0.8 eV too wide on average."]}, "run_times": {"this_calculation": ["The learned potential PET-MAD, first guess at the structure, which DFT may not use (40 atoms): 12 s on 4 vCPUs (AMD EPYC).", "r²SCAN single point, 2 runs (40 atoms): 51 s (48 k-points) and 87 s (15 k-points, spin-polarised) on 16 vCPUs (Intel Xeon).", "r²SCAN single point (40 atoms, 3 k-points): 10 s on 4 vCPUs (AMD EPYC).", "r²SCAN relaxation, 2 runs (40 atoms): 25 s (48 k-points, 2 steps) and 43 s (15 k-points, 7 steps) on 16 vCPUs (Intel Xeon).", "r²SCAN0 relaxation (40 atoms, 3 k-points, 7 steps): 2.7 min on 32 vCPUs (Intel Xeon).", "r²SCAN single point with band energies, 4 runs (40 atoms, 15 k-points): from 29 s (bands at 34 k-points) to 2.0 min (bands at 53 k-points) on 16 vCPUs (Intel Xeon), summing to 5.5 min.", "r²SCAN0 single point with band energies (40 atoms, 4 k-points, bands at 2 k-points): 57 s on 32 vCPUs (Intel Xeon).", "Together these used 4.3 vCPU-hours."]}}